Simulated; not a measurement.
{"formula": "IrPTe", "space_group": "Pbca", "property": "point defect", "of": {"defect": "O on P's site"}, "method": {"name": "HSE06 supercell at one k-point, with the atoms held where r²SCAN left them after a search in PBEsol, and corrected for its size", "program": "VASP 6.6.1, with our DFT code for the band gap and the permittivities, and pydefect 0.10.1 for the correction"}, "notes": ["Charges from +1 to −3 were calculated, in a supercell of 96 atoms whose images lie 12.2 Å apart. There, at one mean-value k-point, away from Γ, VASP relaxed 20 defect structures with PBEsol, and then, with r²SCAN, the best at each charge that the defect held. A relaxation stops, often at its first step in the second functional, once it is predicted to gain under 4 meV more in the first or 8 meV in the second, and that gain is counted. One that runs out of steps may have up to 50 meV left. The size correction (after Kumagai and Oba) uses a static permittivity of 20 to 24 by axis.", "VASP then ran HSE06 on four of the defect's structures and on the perfect cell, with the atoms held. Those are the states that were stable in r²SCAN or might become so, and the hybrid hasn't tested any other charge. The valence-band top is the perfect cell's highest level, moved by r²SCAN's step from its k-point to the true top, and the gap of 1.5 eV is HSE06's by our DFT code. These values leave out spin–orbit coupling, which hardly changes the ground state's gap.", "This method has missed carriers that trap themselves on low-spin Co in its oxides, so it may miss one on Ir here, and a level near a band edge may in truth be deeper.", "Only the nearest neighbours are listed, so longer bonds may be left out.", "The remaining notes are on the crystal's structure and ground state.", "A real form can lie above another if it is made at high pressure or temperature. DFT can also misrank two forms, as r²SCAN puts rutile above anatase, and hcp Co above bcc."], "caution": "Some of these results are doubtful; see the notes after them.", "structure": {"cell": {"a": 6.069, "b": 6.089, "c": 12.305}, "sites": [["Ir", "8c", 0.0209, 0.174, 0.1418], ["P", "8c", 0.123, 0.5455, 0.1898], ["Te", "8c", 0.1197, 0.2112, 0.9271]], "relaxed_in": "r²SCAN", "starting_structure": "a calculated one from the Materials Project"}, "values": {"host_band_gap_eV": 1.53, "stable_charges": [1, 0, -1], "transition_levels": [{"charges": "+1/0", "above_valence_band_eV": 1.04, "below_conduction_band_eV": 0.48}, {"charges": "0/-1", "above_valence_band_eV": 1.17, "below_conduction_band_eV": 0.36}]}, "ground_state": {"method": "r²SCAN", "program": "our DFT code", "energy_above_hull_meV_per_atom": 36, "magnetic_order": "none"}, "notes_on_the_results": {"notes": ["As the Fermi level rises through the gap, the defect's charge goes from +1 to 0, then −1. (+1/0) lies 1.04 eV above the valence-band top and 0.48 eV below the conduction-band bottom. (0/−1) lies 1.17 eV above the valence-band top and 0.36 eV below the conduction-band bottom.", "Counting from the valence-band top, the study from r²SCAN's energies, in the same gap, has (+1/0) at 1.03 eV; (0/−1) at 1.19 eV.", "At a charge of +1, it has 1 Te at 2.07 Å and 2 Ir at 2.29 to 2.43 Å, where P had 3 Ir at 2.37 to 2.42 Å and 1 Te at 2.54 Å (of which 1 Ir is now 2.83 Å away), and lies 0.4 Å off the site. At a charge of 0, with one unpaired electron and 52% of the atoms' spin on one Te, one O and two Ir, it has 1 Te at 2.19 Å and 2 Ir at 2.28 to 2.35 Å, where P had 3 Ir at 2.37 to 2.42 Å and 1 Te at 2.54 Å (of which 1 Ir is now 2.78 Å away), and lies 0.3 Å off the site. At a charge of −1, it has 3 Ir at 2.28 to 2.56 Å and 1 Te at 2.49 Å, where P had 3 Ir at 2.37 to 2.42 Å and 1 Te at 2.54 Å.", "The charge 0 is stable by only 0.06 eV, which is within this method's error, so it may not be stable at all.", "The remaining notes are on the crystal's structure and ground state.", "Another structure of this formula, one built by analogy with a form of IrAsTe, in space group P2_13, lies 28 meV per atom below the crystal.", "Without spin–orbit coupling, a narrow gap in r²SCAN of a compound of Sb, Te, Hg or Tl can be too wide as well as too narrow."], "on_the_method": {"known_error": "Twenty donors' levels were 0.13 eV from measured ones on average, but the eight deeper than 0.1 eV were 0.3 off and the worst 1.2."}}, "run_times": {"this_property": ["Our DFT code, r²SCAN single point (24 atoms, 24 k-points): 15 s on 4 vCPUs (AMD EPYC).", "Our DFT code, HSE06 single point with band energies (24 atoms, 75 k-points, bands at 4 k-points): 6.2 min on 32 vCPUs (AMD EPYC).", "Our DFT code, r²SCAN single point with band energies (24 atoms, 75 k-points, bands at 4 k-points): 10 s on 16 vCPUs (AMD EPYC).", "Our DFT code, r²SCAN DFPT Γ-point phonons, permittivity and Born charges with their ground state (24 atoms, 48 k-points, further k-points of its own for the field's response): 3.3 min on 16 vCPUs (AMD EPYC).", "pydefect, finite-size charge corrections, 24 runs: 2 to 3 s each on 4 vCPUs, summing to 55 s.", "Its runs, timed or not, include those on the perfect crystal, and the semilocal search for the defect's structures."]}}